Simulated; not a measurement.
{"formula": "Co2TiSn", "space_group": "Fm-3m", "property": "Bader charges", "method": {"name": "r²SCAN, with Bader's analysis of the density", "program": "our DFT code", "known_error": "In our tests on over 100 crystals, our DFT code's and VASP's mean charges of an element differed by 0.01 e in the median, and by about 0.3 e at most, in perchlorates, where our DFT code's match a calculation with all the electrons."}, "notes": ["A Bader charge is not an oxidation state: in a salt it's usually smaller, and in an alloy it also counts how the atoms share the space.", "Our own script averages the atoms' charges, and gives any maximum of the density on a bond between two like atoms of a non-metal or metalloid to those atoms.", "Electrons between the atoms, as in an electride, count as an atom's unless the density has a maximum there.", "The values leave out spin–orbit coupling.", "The remaining notes are on the crystal's structure and ground state.", "r²SCAN can give a metal moments that are too large, or that the real one lacks, and can choose the wrong order."], "structure": {"cell": {"a": 6.056}, "sites": [["Co", "8c", 0.25, 0.25, 0.25], ["Ti", "4a", 0, 0, 0], ["Sn", "4b", 0.5, 0.5, 0.5]], "relaxed_in": "r²SCAN", "starting_structure": "a measured one from the Crystallography Open Database"}, "values": {"mean_charges_e": {"Co": -0.64, "Ti": 1.35, "Sn": -0.07}, "mean_basin_volumes_Å3": {"Co": 14.1, "Ti": 9.8, "Sn": 17.6}}, "ground_state": {"method": "r²SCAN", "program": "our DFT code", "energy_above_hull_meV_per_atom": 0, "magnetic_order": "ferromagnetic"}, "run_times": {"this_property": ["Our DFT code, r²SCAN single point with Bader charges (4 atoms, 16×16×16 k-mesh, spin-polarised): 48 s on 4 vCPUs (AMD EPYC)."]}}